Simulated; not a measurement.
{"formula": "Tl3Zn2F7", "space_group": "I4/mmm", "property": "relaxed structure and formation energy", "method": {"name": "r²SCAN", "program": "our DFT code", "known_error": "On oxides and halides in our tests, it missed measured formation enthalpies by 0.07 eV per atom and volumes by 1% on average. Its competing phases and elements may have used any of our builds. Put on one zero, their energies agreed within 0.13 meV per atom in nine of ten, but about one magnetic run in fifty ended in another state."}, "notes": ["A learned potential took the relaxation's first steps, and DFT finished it. No distortion of lower symmetry was looked for, except any that an order of spins or orbitals brings, so the crystal may be unstable against one.", "The values with spin–orbit coupling rest on a further run, with no atom moved. All the others leave it out. In our tests on six compounds, our DFT code and VASP differed by 0.01 eV per atom on average in the coupling's effect on the formation energy.", "The hull is built from a list of measured and predicted phases of these elements, in the same method. Most of those were relaxed by a learned potential and then loosely by DFT, which in a few left the potential's cell as it was.", "Without spin–orbit coupling, which lowers free atoms of Tl, Pb, Bi and Po, the cohesive energy is too high.", "A label such as Tl1 counts that element's sites, in the structure's order.", "The formation energy is relative to hcp Tl, hcp Zn and F₂ molecules.", "Our list of phases has no other structure of this formula, so none was compared.", "Without spin–orbit coupling, the gap in r²SCAN of a halide of Tl or Pb is typically about 10% too narrow.", "With spin–orbit coupling a gap in r²SCAN is usually too narrow, so it needn't be nearer the real one than the gap without."], "values": {"formation_energy_eV_per_atom": -2.274, "energy_above_hull_meV_per_atom": 0, "cohesive_energy_eV_per_atom": 3.55, "band_gap_eV": 4.17, "gap_is_direct": true, "least_direct_gap_eV": 4.17, "density_g_per_cm3": 7.76, "volume_Å3_per_atom": 15.63, "magnetic_order": "none", "formation_energy_with_spin_orbit_eV_per_atom": -2.225, "band_gap_with_spin_orbit_eV": 3.96, "least_direct_gap_with_spin_orbit_eV": 3.97, "dimensions_of_bonding": 3, "is_polar": false, "nearest_neighbours_Å": {"Zn–F": 1.99, "Tl–F": 2.91}, "neighbours": {"Tl1": "12 F (4 at 2.91 and 8 at 2.92 Å) [TlF₁₂ cuboctahedron]", "Tl2": "9 F (8 at 2.91 and 1 at 2.92 Å)", "Zn": "6 F (1 at 1.99, 4 at 2.05 and 1 at 2.06 Å) [ZnF₆ octahedron]", "F1": "2 Zn at 2.06 Å (180° apart) and 4 Tl at 2.91 Å", "F2": "1 Zn at 1.99 Å and 5 Tl (4 at 2.91 and 1 at 2.92 Å)", "F3": "2 Zn at 2.05 Å (179° apart) and 4 Tl (2 at 2.91 and 2 at 2.92 Å)"}, "shortest_distances_of_other_pairs_Å": {"Tl–Zn": 3.56}, "lowest_mixture_of_other_formulas": [{"formula": "Tl4Zn3F10", "space_group": "I4/mmm", "share_of_atoms": 0.708, "formation_energy_eV_per_atom": -2.296, "structure_is_from": "Alexandria"}, {"formula": "Tl2ZnF4", "space_group": "I4/mmm", "share_of_atoms": 0.292, "formation_energy_eV_per_atom": -2.221, "structure_is_from": "OQMD"}], "energy_above_that_mixture_meV_per_atom": 0}, "structure": {"cell": {"a": 4.109, "c": 22.208}, "sites": [["Tl", "2a", 0, 0, 0], ["Tl", "4e", 0, 0, 0.186], ["Zn", "4e", 0, 0, 0.4071], ["F", "2b", 0, 0, 0.5], ["F", "4e", 0, 0, 0.3175], ["F", "8g", 0, 0.5, 0.0935]], "relaxed_in": "r²SCAN", "before_relaxation": {"source": "a calculated one, made by putting other elements into a structure from the Materials Project or the Crystallography Open Database and relaxing it with the learned potential PET-OMat", "space_group": "I4/mmm", "cell": {"a": 4.236, "c": 22.23}, "sites": [["Tl", "2a", 0, 0, 0], ["Tl", "4e", 0, 0, 0.1854], ["Zn", "4e", 0, 0, 0.4066], ["F", "2b", 0, 0, 0.5], ["F", "4e", 0, 0, 0.3161], ["F", "8g", 0, 0.5, 0.0937]]}}, "notes_on_the_results": {"notes": ["Through its 12 F, Tl1 shares faces with 6 Tl and 8 Zn, and corners with 12 Tl. Through its 9 F, Tl2 shares faces with 5 Tl and 4 Zn, edges with 4 Tl, and corners with 8 Tl and 1 Zn. Through its 6 F, Zn shares faces with 8 Tl, and corners with 1 Tl and 5 Zn (Zn–F–Zn 179 to 180°).", "The relaxed crystal is itself among the listed phases, one from Alexandria.", "No moments survive from a start with parallel spins.", "The band gap is direct, at a point near k = (0.47, 0, 0.83). The valence bands are as high at the zone-boundary point k = (0.5, 0, 0.5), to within 0.01 eV. Here k is in the reciprocal axes of the conventional cell."]}, "run_times": {"relaxation_and_ground_state": ["The learned potential PET-MAD, first guess at the structure, which DFT may not use (12 atoms): 13 s on 4 vCPUs (Intel Xeon).", "Our DFT code, r²SCAN single point, 2 runs (12 atoms, 49 k-points): 4 s and 7 s (spin-polarised) on 4 vCPUs (AMD EPYC).", "Our DFT code, r²SCAN relaxation (12 atoms, 49 k-points, 6 steps): 8 s on 4 vCPUs (AMD EPYC).", "Our DFT code, r²SCAN relaxation (12 atoms, 243 k-points, 2 steps): 3 s on 16 vCPUs (AMD EPYC).", "Our DFT code, r²SCAN single point with band energies, 3 runs (12 atoms, 49 k-points): from 6 s (bands at 18 k-points) to 17 s (bands at 48 k-points) on 4 vCPUs, summing to 38 s.", "Our DFT code, r²SCAN+SOC single point with band energies, 2 runs (12 atoms, 49 k-points): 6 s (bands at 9 k-points) and 9 s (with a search for the band edges over many further k-points) on 16 vCPUs (AMD EPYC).", "Together these used 9.5 vCPU-minutes."]}}